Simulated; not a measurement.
{"formula": "La2Ni3Si", "space_group": "Fmmm", "property": "optical response and colour of a metal", "method": {"name": "r²SCAN", "program": "dft", "known_error": "In our tests on 21 metals, its reflectance near 633 nm missed the measured one by 4 percentage points in the median, but by 19 to 28 in copper, TiN and AuAl₂, and in an earlier test by 38 in VN."}, "notes": ["The spectrum is that of independent particles, without local fields or spin–orbit coupling. The free electrons' damping isn't calculated, but taken as 0.1 eV. The transitions between bands are smeared by 0.1 eV, and their lifetimes, which would smooth peaks and dips, are left out.", "A reflectance is a flat surface's at normal incidence, and the colour is that of its mirror reflection in daylight. They and ε are means over polarisations. The film is free-standing and has that mean ε, and the sunlight is AM1.5G. The sphere is far smaller than the wavelength, and a value for a range is a mean over photon energy.", "r²SCAN misplaces the f levels of La, so the transitions from or to them are unreliable.", "The lowest plasmon is taken as the first energy at which ε₁ rises through zero with an ε₂ under 2, or under 5 if that zero is sharp. The strongest peak of energy loss can lie far higher. Over 8 eV ε₁ often grazes zero, so the plasmon can be many eV wide, and another zero could have counted. Its energy hasn't been tested against measurement."], "structure": {"cell": {"a": 8.148, "b": 8.296, "c": 14.055}, "sites": [["La", "8f", 0.25, 0.25, 0.25], ["La", "8h", 0, 0.2428, 0], ["Ni", "8i", 0, 0, 0.1698], ["Ni", "16n", 0.2445, 0, 0.4152], ["Si", "8i", 0, 0, 0.334]], "relaxed_in": "r²SCAN", "starting_structure": "a calculated one from the Alexandria database"}, "values": {"unscreened_plasma_energy_of_free_electrons_eV": 2.24, "least_unscreened_plasma_energy_over_polarisations_eV": 2.13, "polarisation_of_plasmon_and_onset": "none, as they are those of the mean ε", "lowest_plasmon_eV": 12.87, "interband_onset_eV": null, "reflectance_percent": {"450 nm": 53, "550 nm": 58, "633 nm": 64, "650 nm": 64}, "permittivity_at_633_nm": {"ε1": -9.3, "ε2": 20}, "interband_ε2": {"0.5 eV": 98, "0.75 eV": 55, "1 eV": 41, "1.25 eV": 38, "1.5 eV": 31, "2 eV": 19, "3 eV": 12, "5 eV": 5.6}, "plasmonic_quality_−ε1/ε2_at_633_nm": 0.47, "colour_CIELAB": {"L*": 81, "a*": 2, "b*": 5, "C*": 6}, "sunlight_absorbed_by_an_opaque_piece_percent": 38, "daylight_through_a_10_nm_film_percent": 27, "width_of_hyperbolic_range_eV": 0.0, "absorption_of_a_small_sphere_in_water_um2_per_um3": {"400 to 700 nm": 18, "700 to 1350 nm": 4.3}, "mean_interband_ε2_from_800_to_2500_nm": 48}, "ground_state": {"method": "r²SCAN", "program": "dft", "energy_above_hull_meV_per_atom": 75, "magnetic_order": "none"}, "notes_on_the_results": {"notes": ["The free electrons' plasma energy is 2.24 eV (2.3 along a, 2.1 along b and 2.3 along c). The mean ε₁ first rises through zero at 0.16 eV, but with an ε₂ of 257 that is too damped to count as a plasmon. The lowest zero that is sharp, or has little loss, is the plasmon at 12.87 eV.", "The mean ε₂ of the transitions between bands is already over 1 at 0.3 eV, the lowest energy that is looked at, so no onset is given. A clear window, in which it stays under 1 just above the plasmon, is looked for only where the plasmon lies under 5 eV.", "At 633 nm, by axis, ε is −13 + 21i along a, −1.4 + 19i along b and −14 + 20i along c. Depending on the polarisation, it reflects 68% along a, 54% along b and 69% along c, a contrast of 15 points.", "The absorption of a small sphere of it in water has no strong, clear peak between 0.5 and 5 eV, but rises to 88 μm² per μm³ by 5 eV. The sphere's plasmon needs ε₁ near −3.5 and a small ε₂.", "From 0.90 eV to 1.69 eV, ε₁ is negative for one polarisation and positive for another, and that is the widest of several such stretches. But to count as hyperbolic it has to be larger in size than ε₂ in both, and no such range is 0.05 eV wide. Within that stretch it comes nearest at 1.16 eV, where ε is −11 + 40i along a, 6.8 + 27i along b and −0.38 + 49i along c."]}, "run_times": {"this_property": ["r²SCAN single point with independent-particle optics (12 atoms, 243 k-points, 228 bands, k·p interpolation between the k-points): 4.8 min on 4 vCPUs (Intel Xeon)."]}}